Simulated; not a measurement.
{"formula": "C8H8CuN14O4", "space_group": "P2_1/c", "property": "magnetic ground state among collinear orders", "method": {"name": "r²SCAN+rVV10", "program": "dft", "known_error": "On insulators without a U in our tests, it told rightly whether a magnet has a net moment or is an antiferromagnet in 124 of 135, missed measured ordered moments by 0.4 μB on average, and gave an order to 9 of 22 that really have none. Its competing phases and elements may have used any of our builds. Put on one zero, their energies agreed within 0.13 meV per atom in nine of ten, but about one magnetic run in fifty ended in another state."}, "notes": ["The moments are spins alone, and a site's is that within a sphere whose radius is about 0.4 of its atom's shortest bond.", "A label such as N1 counts that element's sites, in the structure's order.", "r²SCAN binds monovalent Cu in oxides too weakly against divalent Cu and the metal, by about 0.1 eV for each Cu atom in our test against measurement. So it makes Cu₂O unstable against CuO and Cu, though the real one is stable.", "Without a U, the gap in r²SCAN+rVV10 of a compound with moments on an open d shell can be several times too narrow."], "caution": "Some of these results are doubtful; see the notes after them.", "values": {"magnetic_order": "antiferromagnetic", "kind_of_order_is_decided_in_this_method": false, "net_moment_μB_per_formula_unit": 0.0, "site_moments_μB": {"Cu": [0.67, -0.67], "N1": [0.05, -0.05], "N3": [0.05, -0.05]}, "list_of_orders": [{"order": "spins opposed in all of the Cu–Cu pairs at 6.10 Å and none at 8.18 Å", "energy_meV_per_magnetic_atom": -0.3}, {"order": "the ground state's order (spins opposed in none of the Cu–Cu pairs at 6.10 Å and all at 8.18 Å)", "energy_meV_per_magnetic_atom": -0.1}, {"order": "spins opposed in all of the Cu–Cu pairs at 6.10 Å and half at 8.18 Å", "energy_meV_per_magnetic_atom": -0.1}, {"order": "spins opposed in none of the Cu–Cu pairs at 6.10 Å and half at 8.18 Å", "energy_meV_per_magnetic_atom": -0.1}, {"order": "parallel spins", "energy_meV_per_magnetic_atom": 0}]}, "structure": {"cell": {"a": 6.098, "b": 13.949, "c": 8.56, "beta": 102.18}, "sites": [["Cu", "2a", 0, 0, 0], ["C", "4e", 0.0596, 0.2003, 0.9999], ["C", "4e", 0.1208, 0.6852, 0.4175], ["C", "4e", 0.238, 0.51, 0.8965], ["C", "4e", 0.3489, 0.5942, 0.3319], ["O", "4e", 0.2337, 0.0287, 0.2681], ["O", "4e", 0.2401, 0.0361, 0.5305], ["N", "4e", 0.1321, 0.1207, 0.9387], ["N", "4e", 0.172, 0.224, 0.4656], ["N", "4e", 0.1887, 0.5921, 0.4145], ["N", "4e", 0.2317, 0.7442, 0.3423], ["N", "4e", 0.2915, 0.1476, 0.864], ["N", "4e", 0.3145, 0.2403, 0.8799], ["N", "4e", 0.3753, 0.6846, 0.2886], ["H", "4e", 0.2164, 0.1074, 0.5089], ["H", "4e", 0.2426, 0.5882, 0.9115], ["H", "4e", 0.444, 0.5341, 0.3031], ["H", "4e", 0.4902, 0.7106, 0.2239]], "relaxed_in": "r²SCAN+rVV10", "starting_structure": "a measured one from the Crystallography Open Database"}, "ground_state": {"method": "r²SCAN+rVV10", "program": "dft", "energy_above_hull_meV_per_atom": 261}, "notes_on_the_results": {"notes": ["By their coarse meshes of k-points, the list's energies can be several meV off.", "The lowest orders that were compared lie within 1 meV per magnetic atom of each other, so in this method the crystal would order only below about 10 K, if at all, unless other pairs of spins couple more strongly.", "Its volume ends 6% smaller than in the measured structure from which it began. The calculation leaves out thermal and zero-point expansion.", "The magnetic order is undecided, since the lowest states are too close to rank with confidence. One of them has a net moment of 1.0 μB per formula unit, and the values are for another. Spins are parallel out to 6.10 Å, and opposed in all of the Cu–Cu pairs at 8.18 Å and in none at 8.56 Å. The spins form alternating (010) layers, 7.0 Å apart. With its spins parallel, the net moment is 1.00 μB per formula unit, which counts the spin outside the spheres too.", "This is the lowest state found from seven collinear starts. The list's distances and energies, per Cu, are from rougher runs with fewer k-points, on the structure relaxed from parallel spins. With the full k-points, and relaxed only where that promised a gain, this state lies 0.1 meV per Cu below parallel spins. Relaxing this order promised next to no gain, so its structure is the one to which the parallel start relaxed. The order that is lowest in the list has no final run to set against this one, so the pattern of the opposed spins is in doubt. The gap depends on the order: in r²SCAN+rVV10 and on the same k-points, another state, with a net moment of 1.0 μB per formula unit, has a gap that is 0.08 eV narrower. The list leaves out further states, from 0.0 up."]}}